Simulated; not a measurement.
{"formula": "KRhF6", "space_group": "R-3", "property": "band gap", "method": {"name": "HSE06, without phonons or spin–orbit coupling", "program": "dft", "known_error": "In our one test on a magnet of a 4d or 5d metal HSE06's gap was about 2 eV wider than the measured one, and in 44 magnetic insulators of 3d metals it missed by 0.7 eV on average."}, "notes": ["Whether the gap is direct is judged in the zone of the magnetic cell, which is twice as large as the crystal's primitive cell and folds its bands.", "The remaining notes are on the crystal's structure and ground state.", "r²SCAN can choose the wrong magnetic order, or give one to a crystal that really has none."], "caution": "The crystal's structure or ground state is in some doubt; see the notes after the results.", "values": {"band_gap_eV": 2.06, "gap_type": "indirect, but nearly direct", "least_direct_gap_eV": 2.09}, "structure": {"cell": {"a": 7.405, "c": 7.244}, "sites": [["K", "3a", 0, 0, 0], ["Rh", "3b", 0, 0, 0.5], ["F", "18f", 0.0639, 0.2288, 0.651]], "relaxed_in": "r²SCAN", "starting_structure": "a calculated one from the Materials Project"}, "ground_state": {"method": "r²SCAN", "program": "dft", "energy_above_hull_meV_per_atom": 0, "band_gap_eV": 0.38, "magnetic_order": "antiferromagnetic"}, "notes_on_the_results": {"notes": ["The remaining notes are on the crystal's structure and ground state.", "In its magnetic order, a distortion strains the crystal by up to 1.1% and shifts atoms by up to 0.03 Å, which is averaged out in the structure that is given.", "The ground state leaves out spin–orbit coupling, which is strong on Rh, and can change or remove the moments, and with them the order and any gap."]}, "run_times": {"this_property": ["HSE06 single point with band energies (16 atoms, 40 k-points, bands at 8 k-points, spin-polarised): 48 s on 16 vCPUs (AMD EPYC)."]}}